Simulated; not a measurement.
{"material": "amorphous SiO₂/largely crystalline HfO₂ with an oxide layer of 50% Rb and 50% Ta", "family": "dipole layers between amorphous silica and largely crystalline hafnia", "design": {"dopant": "Rb", "codopant": "Ta", "share": 50}, "added_cations_1e14_per_cm2": {"Rb": 3.63, "Ta": 3.63}, "method": "Learned potentials made this structure. NEP89 quenched the two films, and PET-MAD relaxed them, and then, with every mass set to 25 u, melted the middle of the stack at 5000 K, held it at 3200 K for 4.5 ps, cooled it to 1400 K in 9 ps and then to 100 K, and relaxed it. r²SCAN at 500 eV (PAW, Γ point, dipole correction) then relaxed it for up to 12 steps, towards 0.12 eV/Å. Atoms tagged 0 stayed where the potentials put them, and those tagged 2 moved as one body. The undoped stacks' and crystalline oxides' values were calculated beforehand in the DFT code, with the same PAW files. A threshold shift is the vacuum step of a blank, which is the same stack with a layer of HfO₂, less this stack's.", "check_against_measurements": "This method missed its check: for six elements, differences between mean shifts were 0.32 V off, where 0.25 was allowed and predicting no change gives 0.44. That supports a large change's direction, and not its size. The other quantities are unchecked. No measured shift was compared for Rb.", "limits": "There is no silicon channel, gate metal or fixed charge, and the layer was put at the interface by hand. The potentials have no explicit long-range electrostatics. PET-MAD's energies favour large dipoles more than r²SCAN's do, so it probably exaggerates differences between layers. The slab's free faces can set its gap. The melt's height is fixed by an assumed volume for each oxide, which the added thickness mostly repeats.", "note": "This is one small glass. Its step scatters from glass to glass by 0.6 to 1.2 V, depending on the layer, so only the mean of many is a prediction. A state's shares are as the DFT code divides it among the atoms, and another division would give other shares.", "zero_of_the_shifts": "The blank only adds HfO₂ to HfO₂, which should shift nothing, yet its vacuum step lies 0.26 ± 0.05 V from that of the stack with no layer, for an unknown cause. So the zero of these shifts is unsure by about that much, and those from the blank were mostly more negative than the measured ones.", "threshold_shift_of_all_cells_V": {"mean": -1.18, "standard_error": 0.084, "cells": 128, "mean_from_the_stack_with_no_layer": -0.916}, "r2SCAN": {"vacuum_step_hafnia_less_silica_eV": 0.367, "slab_gap_eV": 3.622, "highest_filled_state_shares": {"O": 0.95, "Si": 0.0, "Hf": 0.05, "Ta": 0.0, "Rb": 0.0}, "lowest_empty_state_shares": {"O": 0.68, "Si": 0.24, "Hf": 0.01, "Ta": 0.01, "Rb": 0.06}, "threshold_shift_V": -2.027, "largest_force_left_eV_per_angstrom": 0.086, "dopants": {"Rb": {"effective_coordination_number": 6.79, "oxygen_bond_angstrom": 3.006, "share_of_its_oxygens_on_Si": 0.57, "share_of_its_oxygens_on_Hf": 0.5}, "Ta": {"effective_coordination_number": 4.87, "oxygen_bond_angstrom": 1.932, "share_of_its_oxygens_on_Si": 0.17, "share_of_its_oxygens_on_Hf": 0.78}}, "Si_O_Si_bridges": 45, "oxygens_on_one_Si": 6, "O_O_bonds": 0}, "structure_from_the_learned_potentials": {"cell_angstrom": [10.5, 10.5, 30.0], "elements": "O O O O O O Si O O O O Si O Si O O O O O O Si Si O O O Si O O Si Si O O Si O O O Si Si O O O Si O Si O Si O O O O O Si Si Si O O Si Si O Si O Si O Si O O O Si O O O Si O Hf Hf O O Hf O Hf Hf O O Hf O O Hf O O O O O Hf Hf Hf O O O O O O Hf O Hf O O O Hf O Hf O Hf Hf Hf O O Hf O O O O O O Hf O O O O O O O O Hf O O O Hf Hf O O Hf Hf O O O O Ta O Ta Ta O O O O O Rb Ta Rb O O O Rb O Rb", "tags": "01110010100100101010101110010100001011001011010001100111001001001101110112221122112222222111111122212222122211122111112121111222112112212122211111111111111111111111", "positions_angstrom": [[5.513, 0.102, 5.735], [9.505, 0.629, 9.865], [0.08, 5.981, 12.997], [6.53, 7.238, 10.455], [1.048, 9.253, 6.499], [4.401, 6.578, 8.624], [4.389, 3.366, 9.904], [0.268, 1.223, 5.694], [5.423, 0.489, 12.857], [9.171, 1.807, 7.68], [7.974, 6.078, 5.566], [2.633, 1.977, 14.166], [6.774, 4.021, 6.544], [9.333, 6.546, 8.308], [7.754, 1.265, 11.744], [2.059, 8.61, 8.812], [1.217, 4.538, 11.11], [5.366, 3.629, 8.626], [3.125, 3.105, 13.102], [2.837, 3.448, 9.186], [5.196, 7.666, 9.576], [8.251, 4.642, 6.345], [4.278, 4.506, 11.066], [9.112, 6.722, 9.928], [1.268, 2.453, 14.982], [6.03, 10.327, 8.749], [4.247, 4.987, 6.581], [6.252, 10.46, 10.297], [10.263, 1.562, 8.833], [2.382, 8.396, 10.387], [8.074, 7.434, 7.753], [4.642, 2.486, 6.327], [9.298, 1.867, 6.06], [9.106, 3.44, 5.623], [1.547, 7.162, 11.024], [2.879, 0.58, 6.234], [6.05, 1.0, 11.551], [9.35, 6.871, 13.719], [4.71, 0.629, 8.209], [7.489, 8.835, 5.639], [2.133, 0.671, 13.304], [4.408, 0.924, 6.619], [8.606, 6.13, 14.962], [1.336, 0.528, 11.92], [7.22, 0.104, 7.696], [3.844, 4.491, 12.653], [5.75, 8.758, 8.512], [9.016, 5.047, 7.734], [2.831, 7.26, 6.678], [10.239, 0.371, 12.247], [1.93, 9.729, 11.171], [1.318, 0.357, 6.615], [1.547, 7.996, 7.405], [1.532, 3.255, 10.197], [0.462, 4.152, 19.045], [1.653, 1.854, 11.019], [7.268, 7.373, 6.32], [4.265, 6.544, 7.002], [8.466, 9.129, 11.11], [5.257, 3.793, 7.013], [1.049, 0.831, 8.152], [8.079, 7.553, 10.97], [5.643, 7.14, 6.359], [7.098, 10.354, 6.084], [5.235, 2.228, 10.737], [4.006, 8.19, 10.578], [0.276, 7.023, 7.688], [8.921, 0.185, 11.3], [8.266, 6.907, 12.433], [0.156, 3.041, 9.36], [8.124, 0.929, 5.422], [1.366, 5.888, 12.03], [2.061, 2.004, 20.415], [0.465, 1.885, 24.147], [0.466, 7.14, 24.145], [5.718, 3.038, 24.569], [0.106, 5.458, 16.57], [5.982, 3.337, 18.01], [9.219, 8.29, 24.57], [9.216, 9.725, 23.041], [0.572, 0.671, 20.503], [0.563, 10.023, 18.814], [2.21, 8.288, 24.571], [7.465, 7.142, 24.15], [7.465, 0.636, 22.561], [3.964, 0.636, 22.559], [2.215, 4.474, 23.049], [5.716, 8.29, 24.578], [9.216, 5.848, 24.519], [4.107, 7.749, 19.099], [7.222, 2.354, 19.318], [7.935, 9.808, 18.839], [5.192, 7.392, 17.493], [0.553, 8.854, 15.808], [7.63, 0.568, 20.3], [5.382, 1.49, 17.4], [7.469, 3.362, 22.754], [3.965, 5.887, 22.563], [0.468, 5.879, 22.566], [1.769, 7.354, 15.061], [0.467, 3.353, 22.756], [3.965, 7.138, 24.15], [5.712, 0.598, 24.515], [2.214, 9.723, 23.04], [3.753, 1.486, 15.2], [0.465, 8.603, 22.747], [2.218, 5.846, 24.52], [5.717, 4.479, 23.044], [2.775, 5.711, 12.812], [3.924, 1.006, 20.438], [9.887, 8.313, 14.176], [5.715, 9.726, 23.046], [9.219, 4.476, 23.048], [8.696, 6.246, 17.094], [3.472, 10.478, 18.767], [9.244, 4.568, 20.898], [2.484, 3.691, 19.165], [5.706, 0.072, 20.766], [2.213, 3.035, 24.577], [10.136, 0.21, 15.728], [3.966, 3.361, 22.759], [2.003, 10.339, 16.373], [0.876, 7.672, 20.126], [2.381, 8.65, 19.208], [2.129, 4.75, 20.887], [9.214, 0.595, 24.514], [3.966, 8.61, 22.761], [0.465, 0.629, 22.562], [9.377, 6.579, 19.04], [9.33, 9.776, 20.926], [7.464, 5.888, 22.566], [9.43, 1.777, 20.34], [9.552, 8.623, 19.086], [9.216, 3.038, 24.574], [5.714, 5.848, 24.518], [7.099, 7.369, 17.552], [7.466, 1.892, 24.143], [0.372, 5.717, 20.426], [7.464, 8.61, 22.759], [2.214, 0.593, 24.512], [3.964, 1.888, 24.145], [9.102, 3.412, 19.173], [2.33, 9.951, 20.932], [2.314, 2.145, 17.622], [5.126, 4.751, 13.579], [7.889, 4.439, 17.834], [1.816, 6.065, 16.494], [5.141, 5.229, 17.559], [3.887, 0.486, 16.903], [4.901, 4.959, 15.524], [2.571, 5.398, 18.123], [6.075, 3.534, 15.944], [5.064, 6.822, 15.521], [1.716, 7.828, 17.451], [9.89, 2.3, 17.508], [4.051, 8.764, 13.684], [0.776, 1.489, 16.573], [7.896, 3.969, 10.364], [9.594, 8.222, 17.027], [4.705, 9.325, 16.625], [3.048, 4.757, 15.606], [8.638, 3.205, 14.756], [4.418, 2.885, 19.495], [7.448, 10.055, 16.04]]}, "structure_after_r2SCAN": {"cell_angstrom": [10.5, 10.5, 30.0], "elements": "O O O O O O Si O O O O Si O Si O O O O O O Si Si O O O Si O O Si Si O O Si O O O Si Si O O O Si O Si O Si O O O O O Si Si Si O O Si Si O Si O Si O Si O O O Si O O O Si O Hf Hf O O Hf O Hf Hf O O Hf O O Hf O O O O O Hf Hf Hf O O O O O O Hf O Hf O O O Hf O Hf O Hf Hf Hf O O Hf O O O O O O Hf O O O O O O O O Hf O O O Hf Hf O O Hf Hf O O O O Ta O Ta Ta O O O O O Rb Ta Rb O O O Rb O Rb", "tags": "01110010100100101010101110010100001011001011010001100111001001001101110112221122112222222111111122212222122211122111112121111222112112212122211111111111111111111111", "positions_angstrom": [[5.513, 0.102, 5.735], [9.564, 0.587, 9.854], [0.182, 5.987, 12.978], [6.556, 7.277, 10.482], [1.048, 9.253, 6.499], [4.401, 6.578, 8.624], [4.392, 3.374, 9.887], [0.268, 1.223, 5.694], [5.512, 0.507, 12.84], [9.171, 1.807, 7.68], [7.974, 6.078, 5.566], [2.877, 2.044, 14.105], [6.774, 4.021, 6.544], [9.333, 6.546, 8.308], [7.796, 1.309, 11.691], [2.059, 8.61, 8.812], [1.259, 4.561, 11.093], [5.366, 3.629, 8.626], [3.282, 3.17, 12.996], [2.837, 3.448, 9.186], [5.208, 7.666, 9.58], [8.251, 4.642, 6.345], [4.364, 4.579, 10.977], [9.126, 6.772, 9.92], [1.624, 2.526, 15.036], [6.03, 10.327, 8.749], [4.247, 4.987, 6.581], [6.256, 10.475, 10.288], [10.263, 1.562, 8.833], [2.398, 8.43, 10.385], [8.074, 7.434, 7.753], [4.642, 2.486, 6.327], [9.298, 1.867, 6.06], [9.106, 3.44, 5.623], [1.568, 7.189, 10.997], [2.879, 0.58, 6.234], [6.1, 1.034, 11.525], [9.541, 7.005, 13.66], [4.71, 0.629, 8.209], [7.489, 8.835, 5.639], [2.272, 0.74, 13.282], [4.408, 0.924, 6.619], [8.827, 6.321, 14.934], [1.405, 0.571, 11.94], [7.22, 0.104, 7.696], [3.98, 4.568, 12.58], [5.75, 8.758, 8.512], [9.016, 5.047, 7.734], [2.831, 7.26, 6.678], [10.297, 0.438, 12.257], [1.961, 9.761, 11.173], [1.318, 0.357, 6.615], [1.547, 7.996, 7.405], [1.536, 3.264, 10.192], [0.98, 4.36, 18.898], [1.691, 1.882, 11.023], [7.268, 7.373, 6.32], [4.265, 6.544, 7.002], [8.487, 9.19, 11.127], [5.257, 3.793, 7.013], [1.049, 0.831, 8.152], [8.126, 7.622, 10.964], [5.643, 7.14, 6.359], [7.098, 10.354, 6.084], [5.234, 2.248, 10.745], [4.021, 8.211, 10.569], [0.276, 7.023, 7.688], [8.98, 0.235, 11.305], [8.381, 6.988, 12.427], [0.166, 3.036, 9.363], [8.124, 0.929, 5.422], [1.456, 5.91, 11.993], [2.604, 2.27, 20.249], [1.03, 2.161, 23.954], [1.031, 7.416, 23.952], [6.283, 3.314, 24.376], [0.485, 5.625, 16.4], [6.49, 3.496, 17.812], [9.784, 8.565, 24.377], [9.781, 10.001, 22.848], [1.102, 0.962, 20.336], [1.055, 10.415, 18.523], [2.776, 8.563, 24.378], [8.03, 7.417, 23.957], [8.03, 0.912, 22.368], [4.53, 0.911, 22.366], [2.781, 4.75, 22.856], [6.281, 8.565, 24.385], [9.781, 6.123, 24.326], [4.539, 7.946, 18.894], [7.732, 2.555, 19.134], [8.473, 10.075, 18.643], [5.63, 7.55, 17.31], [0.971, 9.002, 15.612], [8.168, 0.81, 20.128], [5.894, 1.668, 17.143], [8.034, 3.638, 22.561], [4.531, 6.163, 22.37], [1.034, 6.154, 22.373], [2.147, 7.482, 14.848], [1.032, 3.628, 22.563], [4.53, 7.414, 23.957], [6.278, 0.874, 24.322], [2.78, 9.998, 22.847], [4.132, 1.629, 15.007], [1.03, 8.878, 22.554], [2.783, 6.121, 24.327], [6.282, 4.754, 22.851], [2.886, 5.761, 12.733], [4.458, 1.225, 20.253], [10.185, 8.426, 14.017], [6.28, 10.002, 22.853], [9.784, 4.752, 22.855], [9.108, 6.476, 17.022], [4.041, 10.687, 18.581], [9.798, 4.868, 20.723], [3.01, 3.93, 19.004], [6.248, 0.31, 20.578], [2.779, 3.31, 24.384], [10.592, 0.346, 15.63], [4.531, 3.636, 22.566], [2.507, 10.413, 16.243], [1.396, 7.975, 19.897], [2.879, 8.926, 18.932], [2.696, 5.024, 20.677], [9.78, 0.871, 24.321], [4.532, 8.885, 22.568], [1.03, 0.904, 22.369], [9.86, 6.859, 18.918], [9.905, 10.029, 20.716], [8.03, 6.164, 22.373], [9.938, 2.052, 20.253], [10.073, 8.896, 18.902], [9.781, 3.313, 24.381], [6.279, 6.123, 24.325], [7.51, 7.58, 17.483], [8.031, 2.168, 23.95], [0.932, 5.995, 20.238], [8.03, 8.885, 22.566], [2.779, 0.869, 24.319], [4.53, 2.164, 23.952], [9.6, 3.663, 19.081], [2.848, 10.212, 20.702], [2.839, 2.27, 17.475], [5.348, 4.856, 13.371], [8.362, 4.663, 17.728], [2.207, 6.221, 16.313], [5.558, 5.364, 17.373], [4.377, 0.659, 16.696], [5.341, 5.109, 15.352], [2.997, 5.653, 17.947], [6.595, 3.75, 15.722], [5.573, 6.953, 15.324], [2.11, 8.003, 17.237], [10.353, 2.45, 17.488], [4.352, 8.741, 13.562], [1.214, 1.504, 16.663], [7.518, 4.326, 11.254], [10.025, 8.417, 16.854], [5.177, 9.473, 16.439], [3.474, 4.932, 15.452], [9.379, 3.489, 14.865], [4.947, 3.092, 19.275], [7.908, 10.217, 15.843]]}, "run_times": ["melt and quench of 2 cells with the learned potential PET-MAD, 64 runs (164 atoms): 2,657 to 6,683 s each on 4 vCPUs (AMD EPYC, Intel Xeon).", "r²SCAN relaxation, 128 runs (164 atoms): 102 to 1,099 s each on 16 vCPUs (AMD EPYC, Intel Xeon).", "HSE06 single point, 4 runs (164 atoms): 450 to 1,037 s each on 16 vCPUs (AMD EPYC, Intel Xeon)."]}